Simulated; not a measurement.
{"formula": "Cs2Sn2O3", "space_group": "Pnma", "property": "phonon spectrum", "method": {"name": "harmonic phonons by finite displacements in r²SCAN+rVV10", "program": "The DFT code for the forces and phonopy 4.13 for the interpolation, with our own scripts for the force constants and sums", "known_error": "In our tests of r²SCAN on insulators without moments, the highest optical frequency at Γ, without any longitudinal shift, was typically 1.3% from the measured one (91 crystals) and the entropy at 298 K 1.2% (62), with nine in ten within about 6 and 4%, but one soft polar mode was 30% too low."}, "notes": ["The force constants are from frozen waves at 8 distinct wavevectors, on a superlattice that is at least 12 Å across.", "The LO–TO splitting is from Born charges and ε∞ found by perturbation theory with r²SCAN.", "The sums over the modes are given whether or not the crystal survives to each temperature, and leave out anharmonicity and thermal expansion.", "An instability between the calculated wavevectors could be missed, as could a weak one to a uniform strain.", "The Debye temperature is that of a Debye spectrum with the same mean frequency, and can lie far from the usual one, which rests on the sound waves.", "The dispersion's lines are in the reciprocal axes of the conventional cell, and run from Γ up to the wave that doubles the primitive cell. A point with * is interpolated, which is least sure for the lowest branches, and can make a real mode imaginary. At ζ = 0 the longitudinal modes have their shift for that direction.", "Wavevectors q are in the reciprocal axes of the conventional cell.", "The values leave out spin–orbit coupling.", "The remaining notes are on the crystal's structure and ground state.", "The gap in r²SCAN+rVV10 is typically 20 to 30% too narrow, by our tests."], "values": {"has_imaginary_modes": false, "highest_frequency_cm-1": 648, "optical_frequencies_at_gamma_cm-1": [13, 23, 35, 41, 43, 44, 45, 49, 50, 51, 55, 56, 57, 57, 62, 62, 64, 64, 65, 65, 68, 70, 71, 78, 79, 80, 82, 90, 92, 95, 97, 97, 100, 103, 104, 109, 109, 112, 114, 114, 114, 125, 126, 153, 153, 154, 155, 169, 170, 227, 227, 237, 238, 252, 252, 266, 268, 366, 366, 371, 372, 383, 383, 399, 400, 418, 423, 461, 486, 508, 509, 519, 520, 520, 520, 583, 594, 637, 639, 642, 648], "frequencies_at_zone_boundary_cm-1": {"q = (1/2, 0, 0)": [9, 9, 12, 12, 29, 29, 43, 43, 44, 44, 49, 49, 54, 54, 56, 56, 58, 58, 64, 64, 64, 64, 66, 66, 70, 70, 77, 77, 85, 85, 91, 91, 96, 96, 100, 100, 106, 106, 109, 109, 113, 113, 114, 114, 126, 126, 154, 154, 155, 155, 170, 170, 227, 227, 237, 237, 252, 252, 268, 268, 366, 366, 372, 372, 383, 383, 400, 400, 420, 420, 486, 486, 508, 508, 520, 520, 520, 520, 597, 597, 639, 639, 646, 646], "q = (0, 0, 1/2)": [20, 20, 35, 35, 36, 36, 37, 37, 44, 44, 47, 47, 52, 52, 54, 54, 55, 55, 58, 58, 64, 64, 66, 66, 76, 76, 82, 82, 83, 83, 84, 84, 101, 101, 102, 102, 103, 103, 105, 105, 120, 120, 122, 122, 133, 133, 134, 134, 161, 161, 162, 162, 240, 240, 240, 240, 253, 253, 258, 258, 375, 375, 376, 376, 380, 380, 382, 382, 443, 443, 457, 457, 520, 520, 520, 520, 557, 557, 586, 586, 639, 639, 647, 647], "q = (1/2, 0, 1/2)": [28, 28, 29, 29, 36, 36, 36, 36, 46, 46, 47, 47, 53, 53, 54, 54, 54, 54, 55, 55, 63, 63, 65, 65, 78, 78, 82, 82, 83, 83, 84, 84, 101, 101, 103, 103, 103, 103, 105, 105, 120, 120, 121, 121, 133, 133, 134, 134, 161, 161, 162, 162, 240, 240, 240, 240, 255, 255, 256, 256, 375, 375, 375, 375, 380, 380, 381, 381, 450, 450, 452, 452, 520, 520, 520, 520, 563, 563, 576, 576, 641, 641, 647, 647], "q = (0, 1/2, 0)": [36, 36, 40, 40, 43, 43, 45, 45, 48, 48, 50, 50, 53, 53, 54, 54, 60, 60, 62, 62, 65, 65, 70, 70, 77, 77, 78, 78, 89, 89, 90, 90, 96, 96, 103, 103, 104, 104, 105, 105, 123, 123, 125, 125, 149, 149, 150, 150, 192, 192, 193, 193, 200, 200, 200, 200, 268, 268, 274, 274, 371, 371, 372, 372, 405, 405, 407, 407, 431, 431, 437, 437, 512, 512, 512, 512, 603, 603, 616, 616, 627, 627, 627, 627], "q = (1/2, 1/2, 1/2)": [37, 37, 37, 37, 45, 45, 45, 45, 49, 49, 49, 49, 54, 54, 54, 54, 60, 60, 60, 60, 64, 64, 64, 64, 75, 75, 75, 75, 97, 97, 97, 97, 100, 100, 100, 100, 103, 103, 103, 103, 125, 125, 125, 125, 149, 149, 149, 149, 190, 190, 190, 190, 200, 200, 200, 200, 270, 270, 270, 270, 379, 379, 379, 379, 392, 392, 392, 392, 438, 438, 438, 438, 513, 513, 513, 513, 606, 606, 606, 606, 630, 630, 630, 630], "q = (0, 1/2, 1/2)": [38, 38, 38, 38, 45, 45, 47, 47, 48, 48, 49, 49, 53, 53, 56, 56, 57, 57, 60, 60, 62, 62, 68, 68, 73, 73, 76, 76, 96, 96, 98, 98, 100, 100, 100, 100, 103, 103, 104, 104, 125, 125, 125, 125, 148, 148, 149, 149, 190, 190, 191, 191, 200, 200, 201, 201, 269, 269, 271, 271, 378, 378, 381, 381, 391, 391, 392, 392, 437, 437, 439, 439, 513, 513, 513, 513, 604, 604, 609, 609, 626, 626, 634, 634], "q = (1/2, 1/2, 0)": [40, 40, 40, 40, 42, 42, 42, 42, 49, 49, 49, 49, 55, 55, 55, 55, 60, 60, 60, 60, 68, 68, 68, 68, 78, 78, 78, 78, 90, 90, 90, 90, 100, 100, 100, 100, 104, 104, 104, 104, 124, 124, 124, 124, 149, 149, 149, 149, 192, 192, 192, 192, 200, 200, 200, 200, 271, 271, 271, 271, 371, 371, 371, 371, 406, 406, 406, 406, 434, 434, 434, 434, 512, 512, 512, 512, 609, 609, 609, 609, 627, 627, 627, 627]}, "dispersion_cm-1": {"(ζ, 0, 0)": {"ζ = 0": [0, 0, 0, 13, 23, 35, 41, 43, 44, 45, 49, 50, 51, 55, 56, 57, 57, 62, 63, 64, 64, 65, 66, 68, 70, 71, 79, 80, 82, 82, 90, 92, 95, 97, 97, 103, 104, 107, 109, 109, 112, 113, 114, 114, 125, 128, 153, 154, 155, 155, 169, 170, 227, 227, 237, 238, 252, 252, 268, 268, 366, 366, 372, 372, 383, 383, 399, 400, 418, 423, 486, 487, 508, 509, 519, 519, 520, 520, 594, 600, 637, 642, 642, 648], "ζ = 1/4*": [5, 7, 10, 12, 23, 37, 38, 43, 44, 45, 49, 51, 51, 55, 56, 57, 57, 60, 63, 64, 64, 65, 66, 67, 70, 71, 77, 78, 83, 84, 90, 91, 96, 97, 98, 102, 105, 107, 109, 109, 112, 113, 114, 114, 125, 127, 153, 154, 155, 155, 169, 170, 227, 227, 237, 238, 252, 252, 268, 268, 366, 366, 372, 372, 383, 383, 400, 400, 419, 422, 486, 487, 508, 509, 519, 519, 520, 520, 595, 599, 637, 640, 644, 647], "ζ = 1/2": [9, 9, 12, 12, 29, 29, 43, 43, 44, 44, 49, 49, 54, 54, 56, 56, 58, 58, 64, 64, 64, 64, 66, 66, 70, 70, 77, 77, 85, 85, 91, 91, 96, 96, 100, 100, 106, 106, 109, 109, 113, 113, 114, 114, 126, 126, 154, 154, 155, 155, 170, 170, 227, 227, 237, 237, 252, 252, 268, 268, 366, 366, 372, 372, 383, 383, 400, 400, 420, 420, 486, 486, 508, 508, 520, 520, 520, 520, 597, 597, 639, 639, 646, 646]}, "(0, ζ, 0)": {"ζ = 0": [0, 0, 0, 13, 23, 35, 41, 43, 44, 45, 49, 50, 51, 55, 57, 57, 60, 62, 62, 64, 64, 65, 65, 68, 70, 71, 78, 79, 80, 82, 92, 92, 97, 97, 100, 100, 103, 104, 109, 109, 112, 114, 114, 114, 125, 126, 153, 153, 155, 155, 169, 170, 227, 227, 237, 238, 252, 266, 268, 276, 366, 367, 371, 372, 383, 383, 399, 400, 418, 423, 461, 486, 508, 509, 519, 520, 520, 583, 594, 603, 637, 639, 642, 648], "ζ = 1/4*": [14, 29, 36, 38, 40, 40, 42, 43, 47, 47, 49, 49, 52, 56, 57, 59, 59, 60, 62, 62, 66, 66, 67, 68, 71, 73, 80, 81, 88, 91, 91, 92, 94, 99, 99, 100, 101, 105, 106, 108, 114, 115, 119, 120, 137, 137, 148, 149, 169, 169, 172, 172, 224, 225, 229, 229, 259, 259, 264, 279, 370, 371, 371, 371, 393, 394, 403, 405, 419, 421, 452, 469, 509, 510, 517, 518, 560, 597, 603, 608, 628, 633, 638, 643], "ζ = 1/2": [36, 36, 40, 40, 43, 43, 45, 45, 48, 48, 50, 50, 53, 53, 54, 54, 60, 60, 62, 62, 65, 65, 70, 70, 77, 77, 78, 78, 89, 89, 90, 90, 96, 96, 103, 103, 104, 104, 105, 105, 123, 123, 125, 125, 149, 149, 150, 150, 192, 192, 193, 193, 200, 200, 200, 200, 268, 268, 274, 274, 371, 371, 372, 372, 405, 405, 407, 407, 431, 431, 437, 437, 512, 512, 512, 512, 603, 603, 616, 616, 627, 627, 627, 627]}, "(0, 0, ζ)": {"ζ = 0": [0, 0, 0, 13, 23, 35, 41, 43, 44, 48, 49, 50, 51, 55, 56, 57, 58, 62, 62, 64, 64, 65, 65, 68, 70, 71, 78, 80, 82, 84, 90, 92, 95, 97, 97, 100, 103, 104, 109, 109, 113, 114, 114, 118, 125, 126, 153, 153, 155, 155, 169, 171, 227, 227, 237, 250, 252, 252, 266, 268, 366, 366, 371, 372, 383, 383, 400, 400, 418, 426, 461, 486, 508, 519, 519, 520, 520, 583, 584, 594, 637, 639, 642, 648], "ζ = 1/4*": [12, 20, 23, 23, 28, 33, 37, 42, 43, 46, 50, 52, 52, 55, 55, 56, 57, 58, 59, 59, 62, 64, 65, 67, 76, 77, 78, 78, 81, 83, 88, 90, 97, 98, 99, 101, 104, 105, 107, 108, 117, 119, 120, 120, 123, 124, 148, 148, 156, 156, 167, 168, 231, 231, 242, 248, 249, 252, 262, 265, 369, 369, 373, 375, 381, 381, 390, 393, 428, 437, 456, 477, 520, 520, 520, 520, 527, 577, 584, 590, 637, 642, 643, 648], "ζ = 1/2": [20, 20, 35, 35, 36, 36, 37, 37, 44, 44, 47, 47, 52, 52, 54, 54, 55, 55, 58, 58, 64, 64, 66, 66, 76, 76, 82, 82, 83, 83, 84, 84, 101, 101, 102, 102, 103, 103, 105, 105, 120, 120, 122, 122, 133, 133, 134, 134, 161, 161, 162, 162, 240, 240, 240, 240, 253, 253, 258, 258, 375, 375, 376, 376, 380, 380, 382, 382, 443, 443, 457, 457, 520, 520, 520, 520, 557, 557, 586, 586, 639, 639, 647, 647]}}, "density_of_states": {"bin_width_cm-1": 40, "percent_of_modes": [6, 27, 17, 7, 4, 4, 5, 0, 0, 9, 3, 2, 5, 1, 2, 5, 1]}, "mean_frequency_cm-1": 216, "mean_frequency_by_element_cm-1": {"Cs": 63, "Sn": 144, "O": 366}, "debye_temperature_of_the_mean_frequency_K": 415, "widest_gap_cm-1": 87, "branch_groups": [{"branches": 60, "range_cm-1": [0, 279], "kinetic_energy_percent": {"Cs": 40, "Sn": 35, "O": 25}}, {"branches": 8, "range_cm-1": [366, 409], "kinetic_energy_percent": {"O": 81, "Sn": 19}}, {"branches": 4, "range_cm-1": [418, 487], "kinetic_energy_percent": {"O": 82, "Sn": 18}}, {"branches": 12, "range_cm-1": [508, 648], "kinetic_energy_percent": {"O": 94}}], "zero_point_energy_meV_per_atom": 40.2, "vibrational_free_energy_meV_per_atom": {"50 K": 39, "100 K": 33, "200 K": 10, "298 K": -23, "600 K": -163, "1000 K": -407}, "vibrational_entropy_J_per_K_mol_atoms": {"50 K": 7.2, "100 K": 15.7, "200 K": 27.7, "298 K": 36.0, "600 K": 52.1, "1000 K": 64.6}, "isochoric_heat_capacity_J_per_K_mol_atoms": {"50 K": 9.8, "100 K": 14.8, "200 K": 19.6, "298 K": 21.9, "600 K": 24.0, "1000 K": 24.6}, "isochoric_specific_heat_at_298_K_J_per_g_K": 0.277, "mean_on_site_force_constant_N_per_m": {"Cs": 36, "Sn": 255, "O": 157}, "rms_displacement_along_one_axis_at_298_K_Å": {"Cs": 0.152, "Sn": 0.122, "O": 0.144}, "rms_displacement_along_one_axis_at_0_K_Å": {"Cs": 0.048, "Sn": 0.041, "O": 0.067}, "rms_displacement_by_axis_at_298_K_Å": {"Cs": {"a": 0.157, "b": 0.146, "c": 0.153}, "Sn": {"a": 0.135, "b": 0.11, "c": 0.12}, "O": {"a": 0.164, "b": 0.119, "c": 0.144}}}, "structure": {"cell": {"a": 13.623, "b": 6.087, "c": 8.839}, "sites": [["Cs", "4c", 0.0934, 0.25, 0.1662], ["Cs", "4c", 0.3701, 0.25, 0.9693], ["Sn", "4c", 0.1318, 0.25, 0.7221], ["Sn", "4c", 0.303, 0.25, 0.4226], ["O", "4c", 0.1587, 0.25, 0.4944], ["O", "8d", 0.2264, 0.5026, 0.7691]], "relaxed_in": "r²SCAN+rVV10", "starting_structure": "a measured one from the Crystallography Open Database"}, "ground_state": {"method": "r²SCAN+rVV10", "program": "dft", "energy_above_hull_meV_per_atom": 0, "magnetic_order": "none"}, "notes_on_the_results": {"notes": ["The optical frequencies at Γ are without the shift of the longitudinal modes, which takes none above the highest.", "The zone's boundary is listed only where a wave doubles the cell. The softest mode there has 48% of its kinetic energy on Cs and 43% on Sn, and moves the atoms mostly along b."]}, "run_times": {"this_property": ["r²SCAN+rVV10 single point, 110 runs: from 13 s (28 atoms, 32 k-points) to 63 s (56 atoms, 16 k-points) on 16 vCPUs, summing to 62 min.", "r²SCAN DFPT permittivity and Born charges with their ground state (28 atoms, 24 k-points, further k-points of its own for the field's response): 57 s on 16 vCPUs (AMD EPYC).", "phonopy, phonon spectrum and thermal properties from given force constants (28 atoms): 5 s on 4 vCPUs (AMD EPYC).", "phonopy, phonon density of states from given force constants (28 atoms): 3 s on 4 vCPUs (AMD EPYC).", "phonopy, phonon dispersion from given force constants (28 atoms): 1 s on 4 vCPUs (AMD EPYC).", "Together these used 17 vCPU-hours."]}}